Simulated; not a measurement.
{"material": "amorphous Al₀.₉Zn₀.₁O₁.₂₄N₀.₁₄ on 4H-SiC", "family": "amorphous insulators on GaN and silicon carbide", "design": {"channel": "4H-SiC", "host": "Al", "guest": "Zn", "share": 0.1, "nitrogen": 0.1}, "what": "one cell of amorphous Al₀.₉Zn₀.₁O₁.₂₄N₀.₁₄", "formula": "Al47Zn5N7O65", "method": "Quenched from the melt with the learned potential PET-MAD, which also gave the vibrations, and relaxed with its cell in r²SCAN (our DFT code). The gap with vibrations is from one snapshot, so its difference from the gap at rest is noisy. A gap is at Γ. It passes over one filled level for every 20 anions, and up to as many empty ones that are spread over fewer than ten atoms. The optical permittivity is from r²SCAN in VASP.", "check_against_measurements": {"summary": "Barriers for holes were compared with 18 photoemission values from three groups, mostly of simple oxides on GaN. A change of insulator within one group's values was 0.63 eV off, against 1.03 eV for predicting no change, but among the metal oxides alone it was hardly better than predicting no change. Barriers for electrons failed the same check (1.6 eV off, no better than no change), and oxynitrides, the interface's own dipole and the other properties are unchecked.", "properties": {"barrier for holes": {"bar": "missed, with an error in a change of 0.63 eV, where 0.5 was allowed and predicting no change gives 1.03", "least_change_taken_as_resolved": "0.65 eV"}}, "failed": {"barrier for electrons": "an error in a change of 1.63 eV, against a bar of 0.50 and 1.60 for predicting no change"}}, "known_limit": "Against 12 measured cases on GaN and SiC, ten of this method's conduction edges were within about 0.8 eV, as often high as low. MgO's was about 3 eV too low, and that of an oxide of Al and Ti 1.5 eV too high. So a change in the barrier for electrons between insulators was no better than predicting none.", "caveats": ["By our own rule, a cell is partly crystallised if its cations' strongest Bragg peak is over half a perfect crystal's. Glassy ones have 0.15 to 0.4 of it, and some lie between.", "The hybrid's gaps of these glasses can miss those of real films by about 2 eV either way. Silica's is 9.9 eV against a measured 8.9 (Afanas'ev and Stesmans, 2000), and MgO's barriers on GaN are 2.3 eV for holes and 0.1 for electrons, against a measured 1.2 and 2.8 (Supardan and colleagues, 2019)."], "quench_ps": 14.1, "partly_crystallised": false, "gap_ev": {"r2scan": 3.631, "hse06": 4.614, "dielectric_dependent_pbe0": 6.213, "dielectric_dependent_pbe0_with_vibrations": 5.794}, "cations": {"Al": {"anions_around": 4.277, "median_bond_angstrom": 1.805}, "Zn": {"anions_around": 3.6, "median_bond_angstrom": 2.01}}, "largest_force_left_ev_angstrom": 0.062, "structure_from_learned_potential": {"lattice_angstrom": [[11.367, 0.0, 0.0], [0.0, 11.367, 0.0], [0.0, 0.0, 11.367]], "sites_fractional": [["Zn", 0.4159, 0.7812, 0.9028], ["O", 0.5133, 0.2933, 0.8755], ["N", 0.4284, 0.0148, 0.5402], ["O", 0.8942, 0.5095, 0.7618], ["O", 0.1619, 0.2388, 0.1049], ["O", 0.2269, 0.9134, 0.351], ["O", 0.226, 0.0236, 0.1255], ["Al", 0.6385, 0.5429, 0.6591], ["O", 0.4345, 0.4289, 0.1571], ["Zn", 0.342, 0.1527, 0.5385], ["O", 0.4292, 0.1869, 0.0942], ["N", 0.3317, 0.1294, 0.8452], ["O", 0.6457, 0.4963, 0.806], ["O", 0.5555, 0.6877, 0.2836], ["Al", 0.6476, 0.9943, 0.8555], ["O", 0.4951, 0.515, 0.6051], ["Al", 0.5426, 0.1015, 0.6123], ["Al", 0.6573, 0.6768, 0.0298], ["Zn", 0.9921, 0.8257, 0.1501], ["Al", 0.0759, 0.3583, 0.1855], ["O", 0.7281, 0.907, 0.7442], ["Al", 0.4993, 0.3803, 0.5191], ["Al", 0.2553, 0.8839, 0.2012], ["Al", 0.7513, 0.9195, 0.1289], ["Al", 0.7216, 0.3508, 0.3331], ["Al", 0.8663, 0.3211, 0.9834], ["Al", 0.5407, 0.4453, 0.9059], ["O", 0.0887, 0.0848, 0.4575], ["O", 0.0681, 0.0711, 0.9157], ["Al", 0.7874, 0.543, 0.8627], ["Al", 0.5893, 0.4299, 0.1611], ["Al", 0.454, 0.6726, 0.6161], ["O", 0.1274, 0.5743, 0.8529], ["O", 0.0231, 0.5118, 0.176], ["Al", 0.0987, 0.6885, 0.5135], ["Al", 0.397, 0.2595, 0.7663], ["Al", 0.3795, 0.5633, 0.0841], ["O", 0.8561, 0.4751, 0.9876], ["O", 0.5544, 0.8632, 0.8626], ["O", 0.2788, 0.3707, 0.7754], ["Al", 0.8902, 0.7815, 0.9177], ["O", 0.7157, 0.2743, 0.9796], ["Al", 0.9307, 0.3024, 0.4162], ["N", 0.9265, 0.2628, 0.5691], ["Al", 0.1692, 0.2113, 0.3954], ["O", 0.5832, 0.0726, 0.9858], ["Al", 0.8564, 0.5554, 0.4814], ["N", 0.7458, 0.695, 0.8929], ["O", 0.8598, 0.4332, 0.3831], ["O", 0.0728, 0.8437, 0.5377], ["Al", 0.8785, 0.1542, 0.2018], ["Al", 0.1919, 0.0647, 0.8057], ["O", 0.0637, 0.4158, 0.6835], ["Al", 0.9295, 0.1053, 0.8357], ["Al", 0.229, 0.7724, 0.7551], ["O", 0.75, 0.0786, 0.1497], ["O", 0.7525, 0.8538, 0.2671], ["O", 0.6319, 0.8271, 0.086], ["O", 0.1445, 0.645, 0.379], ["Al", 0.252, 0.4885, 0.8833], ["O", 0.223, 0.2816, 0.5212], ["O", 0.6411, 0.2899, 0.1979], ["Al", 0.0876, 0.9307, 0.4101], ["Al", 0.1728, 0.5945, 0.2383], ["O", 0.4227, 0.4549, 0.3953], ["O", 0.6321, 0.3249, 0.4574], ["O", 0.376, 0.7327, 0.7309], ["O", 0.1726, 0.7589, 0.1485], ["Al", 0.1443, 0.6816, 0.992], ["Al", 0.1755, 0.3184, 0.6668], ["Zn", 0.7463, 0.2477, 0.5652], ["O", 0.9388, 0.2667, 0.8537], ["O", 0.2447, 0.7726, 0.912], ["O", 0.9902, 0.0555, 0.1698], ["O", 0.8129, 0.6722, 0.389], ["Al", 0.2944, 0.164, 0.1565], ["O", 0.9843, 0.8623, 0.3174], ["O", 0.3372, 0.6197, 0.2328], ["Al", 0.095, 0.0969, 0.0687], ["O", 0.7782, 0.0916, 0.8657], ["Al", 0.4482, 0.1417, 0.9495], ["O", 0.5776, 0.1066, 0.768], ["O", 0.6917, 0.0861, 0.57], ["Al", 0.7923, 0.9811, 0.624], ["O", 0.3, 0.2262, 0.3025], ["O", 0.4763, 0.6875, 0.0491], ["O", 0.9779, 0.6039, 0.5614], ["Al", 0.846, 0.8281, 0.3826], ["O", 0.8252, 0.2222, 0.3314], ["Al", 0.4297, 0.6164, 0.3562], ["O", 0.8368, 0.8846, 0.5193], ["O", 0.4082, 0.7134, 0.4751], ["Al", 0.017, 0.1326, 0.5951], ["N", 0.4607, 0.2567, 0.6176], ["O", 0.4063, 0.8842, 0.213], ["Al", 0.91, 0.3549, 0.7131], ["O", 0.8525, 0.8984, 0.0144], ["O", 0.4022, 0.5092, 0.9215], ["N", 0.9865, 0.7041, 0.0234], ["O", 0.2049, 0.4342, 0.2475], ["O", 0.1601, 0.6711, 0.6573], ["O", 0.7523, 0.3052, 0.7289], ["O", 0.6138, 0.5078, 0.0299], ["O", 0.0538, 0.282, 0.3251], ["Al", 0.6797, 0.2178, 0.8312], ["Al", 0.658, 0.7778, 0.7825], ["O", 0.1705, 0.9205, 0.7393], ["Al", 0.3436, 0.3843, 0.2799], ["Al", 0.7076, 0.646, 0.2799], ["O", 0.9676, 0.7811, 0.7818], ["Al", 0.5088, 0.7879, 0.1703], ["O", 0.9329, 0.282, 0.1172], ["N", 0.9403, 0.0277, 0.6885], ["Al", 0.6456, 0.1761, 0.0891], ["O", 0.7491, 0.5065, 0.5723], ["O", 0.603, 0.6959, 0.6655], ["Zn", 0.3755, 0.8955, 0.4429], ["Al", 0.0216, 0.8857, 0.6831], ["Al", 0.9127, 0.5797, 0.0915], ["O", 0.6637, 0.4919, 0.2805], ["O", 0.7725, 0.6408, 0.1385], ["Al", 0.0375, 0.5717, 0.7157], ["O", 0.2291, 0.5523, 0.04], ["O", 0.1343, 0.1691, 0.6981]]}, "structure_after_r2scan": {"lattice_angstrom": [[11.515, -0.218, 0.139], [-0.218, 11.012, -0.069], [0.139, -0.069, 11.5]], "sites_fractional": [["Zn", 0.4129, 0.782, 0.9086], ["O", 0.5102, 0.2923, 0.8768], ["N", 0.4199, 0.0112, 0.5498], ["O", 0.8918, 0.5077, 0.7598], ["O", 0.1557, 0.2377, 0.1076], ["O", 0.2423, 0.9131, 0.3552], ["O", 0.216, 0.0191, 0.1322], ["Al", 0.6291, 0.54, 0.6613], ["O", 0.4343, 0.4295, 0.1572], ["Zn", 0.3319, 0.1495, 0.5476], ["O", 0.4154, 0.1907, 0.0924], ["N", 0.3243, 0.131, 0.8495], ["O", 0.6423, 0.4954, 0.8063], ["O", 0.5651, 0.6982, 0.2845], ["Al", 0.6361, 0.9932, 0.8484], ["O", 0.4889, 0.5086, 0.6068], ["Al", 0.5364, 0.1011, 0.6156], ["Al", 0.6631, 0.6737, 0.0324], ["Zn", 0.9913, 0.84, 0.1601], ["Al", 0.0738, 0.3604, 0.1855], ["O", 0.7183, 0.9038, 0.7337], ["Al", 0.4939, 0.3751, 0.5161], ["Al", 0.2634, 0.8838, 0.2045], ["Al", 0.7761, 0.9273, 0.0978], ["Al", 0.7153, 0.3409, 0.3326], ["Al", 0.8678, 0.3183, 0.9834], ["Al", 0.5395, 0.4466, 0.9103], ["O", 0.0937, 0.0878, 0.4632], ["O", 0.0655, 0.0649, 0.9165], ["Al", 0.7854, 0.5354, 0.8617], ["Al", 0.586, 0.4219, 0.1608], ["Al", 0.4464, 0.6659, 0.6251], ["O", 0.1433, 0.6029, 0.8486], ["O", 0.0252, 0.5175, 0.1724], ["Al", 0.0992, 0.6856, 0.5123], ["Al", 0.392, 0.2617, 0.7695], ["Al", 0.3816, 0.5645, 0.0857], ["O", 0.8632, 0.478, 0.9833], ["O", 0.557, 0.8527, 0.8704], ["O", 0.28, 0.3796, 0.7761], ["Al", 0.8992, 0.779, 0.9083], ["O", 0.7143, 0.2793, 0.9776], ["Al", 0.9239, 0.2982, 0.4173], ["N", 0.9249, 0.258, 0.5699], ["Al", 0.1654, 0.2234, 0.4011], ["O", 0.5719, 0.073, 0.9834], ["Al", 0.8495, 0.561, 0.479], ["N", 0.7518, 0.6936, 0.8947], ["O", 0.851, 0.4299, 0.3861], ["O", 0.0742, 0.8443, 0.5404], ["Al", 0.8775, 0.1515, 0.1985], ["Al", 0.1871, 0.0621, 0.8081], ["O", 0.0639, 0.4185, 0.6944], ["Al", 0.9148, 0.0756, 0.8517], ["Al", 0.2181, 0.7513, 0.7729], ["O", 0.755, 0.0823, 0.1299], ["O", 0.8178, 0.8677, 0.2281], ["O", 0.6501, 0.8308, 0.0885], ["O", 0.1542, 0.6418, 0.3835], ["Al", 0.2599, 0.5046, 0.8797], ["O", 0.2245, 0.2932, 0.5241], ["O", 0.6354, 0.2793, 0.1979], ["Al", 0.1052, 0.9316, 0.4173], ["Al", 0.1781, 0.6018, 0.2412], ["O", 0.4243, 0.4545, 0.3935], ["O", 0.6263, 0.3182, 0.4575], ["O", 0.3639, 0.7084, 0.7455], ["O", 0.1786, 0.7517, 0.1582], ["Al", 0.1505, 0.6943, 0.006], ["Al", 0.1769, 0.3255, 0.6701], ["Zn", 0.7415, 0.2537, 0.5688], ["O", 0.9337, 0.2548, 0.8564], ["O", 0.2503, 0.7924, 0.9271], ["O", 0.9805, 0.0446, 0.1584], ["O", 0.8117, 0.6791, 0.3817], ["Al", 0.2846, 0.1659, 0.159], ["O", 0.0095, 0.8572, 0.3258], ["O", 0.3452, 0.6228, 0.2361], ["Al", 0.0937, 0.0909, 0.0653], ["O", 0.7625, 0.0933, 0.858], ["Al", 0.4394, 0.1425, 0.9511], ["O", 0.5674, 0.1053, 0.768], ["O", 0.6856, 0.0865, 0.5746], ["Al", 0.7891, 0.9813, 0.6182], ["O", 0.2913, 0.23, 0.3034], ["O", 0.4893, 0.6859, 0.0541], ["O", 0.9725, 0.6026, 0.5562], ["Al", 0.8617, 0.8375, 0.368], ["O", 0.8208, 0.2139, 0.3287], ["Al", 0.4364, 0.62, 0.3568], ["O", 0.832, 0.9075, 0.4949], ["O", 0.4131, 0.709, 0.4824], ["Al", 0.0155, 0.1285, 0.6022], ["N", 0.4564, 0.2554, 0.6221], ["O", 0.4123, 0.8917, 0.1924], ["Al", 0.9129, 0.3473, 0.719], ["O", 0.8606, 0.9249, 0.9625], ["O", 0.4067, 0.5126, 0.9253], ["N", 0.9904, 0.7219, 0.026], ["O", 0.2047, 0.4379, 0.2432], ["O", 0.1588, 0.6676, 0.6492], ["O", 0.7526, 0.3089, 0.7303], ["O", 0.6181, 0.5027, 0.0315], ["O", 0.0492, 0.2841, 0.3276], ["Al", 0.6728, 0.2208, 0.8304], ["Al", 0.6598, 0.7708, 0.7882], ["O", 0.1663, 0.9089, 0.7489], ["Al", 0.34, 0.3898, 0.2792], ["Al", 0.7088, 0.6374, 0.2783], ["O", 0.9717, 0.7543, 0.7707], ["Al", 0.5198, 0.7966, 0.1672], ["O", 0.9313, 0.2832, 0.1173], ["N", 0.9378, 0.0148, 0.6947], ["Al", 0.6464, 0.1732, 0.0809], ["O", 0.7378, 0.5193, 0.5687], ["O", 0.5918, 0.6939, 0.6755], ["Zn", 0.3736, 0.8836, 0.4582], ["Al", 0.027, 0.8774, 0.6851], ["Al", 0.917, 0.5851, 0.0906], ["O", 0.6584, 0.4846, 0.2814], ["O", 0.7749, 0.6363, 0.1387], ["Al", 0.0298, 0.5817, 0.714], ["O", 0.2338, 0.5576, 0.0351], ["O", 0.1363, 0.1678, 0.6975]]}, "run_times": ["r²SCAN and HSE06 on the channel's crystal in our DFT code (8 atoms): 8 s on 16 vCPUs (Intel Xeon).", "melt, quench and vibrations of the glass with PET-MAD, 6 runs (124 atoms): 5,205 to 5,623 s each on 4 vCPUs (AMD EPYC).", "r²SCAN relaxation of the glass in our DFT code, 6 runs (124 atoms): 163 to 398 s each on 16 vCPUs (Intel Xeon).", "levels of the glass in our DFT code, once with HSE06 and twice with dielectric-dependent PBE0, 6 runs (124 atoms): 211 to 761 s each on 16 vCPUs (Intel Xeon).", "melt and quench of the insulator on the channel with PET-MAD, 10 runs (296 atoms): 1,237 to 4,308 s each on 16 vCPUs (AMD EPYC).", "r²SCAN relaxation of the stack in our DFT code, 10 runs (392 atoms): 179 to 520 s each on 16 vCPUs (Intel Xeon)."]}